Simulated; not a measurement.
{"formula": "NiPd4ZnGa2", "space_group": "P4/mmm", "property": "electric field gradients and quadrupole couplings", "method": {"name": "r²SCAN", "program": "our DFT code", "known_error": "In our tests on 74 crystals, none a known magnet or with a U, 83 quadrupole couplings lay typically 10% from the measured ones, but small ones can be far off, and in four salts with nearly degenerate d orbitals Fe's Mössbauer splittings were mostly 1.6 to 3 times too large."}, "notes": ["The gradients are for atoms at rest. Vzz is the tensor's principal value of largest size. A coupling is the size of eQVzz/h, for the isotope's tabulated quadrupole moment Q (Stone, IAEA, INDC(NDS)-0833, 2021). A site's number counts its element's sites in the structure's order.", "The gradient at Pd is what is left of large parts that cancel. In our repeats of gradients over 0.3 × 10²¹ V/m² that passed our other checks, our DFT code's and VASP's sizes differed by over a quarter at 3 of 36 sites of Pd and 12 of 55 of Pt.", "The gradients are those of the magnetic state, whose order, uneven filling of the orbitals or slight distortion can give a site a gradient or an asymmetry that the structure's symmetry forbids. Where it makes a site's atoms differ, the largest is given. An NQR line leaves out the hyperfine field of that order, which would split it."], "caution": "Some of these results are doubtful; see the notes after them.", "values": {"sites": {"Ni": {"Vzz_1e21_V_per_m2": null}, "Pd": {"Vzz_1e21_V_per_m2": 2.74, "asymmetry": 0.14, "isotope": "105Pd", "quadrupole_coupling_size_MHz": 43.7, "highest_NQR_line_MHz": 13.1}, "Zn": {"Vzz_1e21_V_per_m2": 1.02, "asymmetry": 0.0, "isotope": "67Zn", "quadrupole_coupling_size_MHz": 3.01, "highest_NQR_line_MHz": 0.902}, "Ga1": {"Vzz_1e21_V_per_m2": -0.39, "asymmetry": 0.0, "Vzz_axis": "along c (towards a neighbouring Ni)", "isotope": "69Ga", "quadrupole_coupling_size_MHz": 1.61, "highest_NQR_line_MHz": 0.806}, "Ga2": {"Vzz_1e21_V_per_m2": 2.1, "asymmetry": 0.0, "Vzz_axis": "along c (towards a neighbouring Zn)", "isotope": "69Ga", "quadrupole_coupling_size_MHz": 8.69, "highest_NQR_line_MHz": 4.35}}}, "structure": {"cell": {"a": 4.394, "c": 5.717}, "sites": [["Ni", "1a", 0, 0, 0], ["Pd", "4i", 0, 0.5, 0.2484], ["Zn", "1d", 0.5, 0.5, 0.5], ["Ga", "1b", 0, 0, 0.5], ["Ga", "1c", 0.5, 0.5, 0]], "relaxed_in": "r²SCAN", "starting_structure": "a calculated one from the Open Quantum Materials Database"}, "ground_state": {"method": "r²SCAN", "program": "our DFT code", "energy_above_hull_meV_per_atom": 81, "magnetic_order": "ferromagnetic", "kind_of_order_is_decided_in_this_method": false}, "notes_on_the_results": {"notes": ["In 10²¹ V/m², Vzz comes out as +0.32 (asymmetry 0.00) at Ni. That isn't given as a value, since it changes much with the k-points.", "By Löwdin's projections, Ga1's p orbital along the axis of Vzz holds 0.81 electrons, and the two across it 0.87 each on average; Ga2's p orbital along the axis of Vzz holds 0.81 electrons, and the two across it 0.83 each on average. These counts move charge from anions to cations, so they compare only between sites with like neighbours, and to about 0.03 electron. In our tests an imbalance of under 0.2 electron followed the gradient poorly.", "At Pd and Zn, a coarser mesh of k-points may change the gradient by up to a quarter, or by 0.04 × 10²¹ V/m² where it is small.", "The remaining notes are on the crystal's structure and ground state.", "Started from a learned potential's guess instead, DFT relaxes the crystal into another form, with space group P4/mmm and 13.77 Å³ per atom, which is 20 meV per atom lower, and which the energy above the hull doesn't count.", "The magnetic order is undecided, since the lowest states are too close to rank with confidence. DFT often gives a metal weak moments that the real one lacks, so this one's may not be real."]}, "run_times": {"this_property": ["Our DFT code, r²SCAN single point with electric field gradients, 2 runs (16 atoms, spin-polarised): 76 s (384 k-points) and 2.9 min (864 k-points) on 16 vCPUs (AMD EPYC).", "Our DFT code, r²SCAN single point (16 atoms, 384 k-points, spin-polarised): 83 s on 16 vCPUs (AMD EPYC).", "Together these used 89 vCPU-minutes."]}}